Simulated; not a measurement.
{"formula": "Ba4SiAs4", "space_group": "P4_2/nmc", "property": "spin–orbit splittings at the band edges", "method": {"name": "r²SCAN with spin–orbit coupling", "program": "dft", "known_error": "In our tests on 11 semiconductors with no atom heavier than tellurium, r²SCAN's split-off energies were typically 5% under the measured ones (in Carrier and Wei, arXiv:cond-mat/0403409), while its gaps are usually too narrow, and its spin splittings have had only one test against measurement (Sakano et al., arXiv:1205.3005)."}, "notes": ["The bands, and so the gap, were made self-consistent with spin–orbit coupling, with no atom moved.", "The crystal has an inversion, which with time reversal keeps every level twofold, so no band's spins are split.", "Coordinates of k are in the reciprocal axes of the conventional cell."], "caution": "The crystal's structure or ground state is in some doubt; see the notes after the results.", "values": {"r²SCAN_gap_without_the_coupling_eV": 0.55, "r²SCAN_gap_with_the_coupling_eV": 0.5, "valence_top_at": "Γ", "conduction_bottom_at": "near k = (0, 0, 0.25)", "valence_spin_splitting_meV": 0, "valence_spin_splitting_coefficient_α_eV_Å": 0, "conduction_spin_splitting_meV": 0, "conduction_spin_splitting_coefficient_α_eV_Å": 0}, "structure": {"origin_choice": 2, "cell": {"a": 9.333, "c": 6.796}, "sites": [["Ba", "8g", 0.25, 0.019, 0.5671], ["Si", "2a", 0.75, 0.25, 0.75], ["As", "8g", 0.25, 0.533, 0.0564]], "relaxed_in": "r²SCAN+rVV10", "starting_structure": "a calculated one from the Alexandria database"}, "ground_state": {"method": "r²SCAN+rVV10", "program": "dft", "energy_above_hull_meV_per_atom": 31, "magnetic_order": "none"}, "notes_on_the_results": {"notes": ["Without the coupling, neither edge is a threefold level that lies clear of the other bands, so no split-off energy is given.", "The remaining notes are on the crystal's structure and ground state.", "The crystal lies 31 meV per atom above another structure of this formula, a measured one (COD 1536002) in space group P-43n.", "At its size, the gap in r²SCAN+rVV10 is typically 20 to 40% too narrow, by our tests, and can be under half the real one."]}, "run_times": {"this_property": ["r²SCAN single point, 2 runs (18 atoms): 12 s (16 k-points) and 20 s (72 k-points) on 4 vCPUs (AMD EPYC).", "r²SCAN single point with band energies, 2 runs (18 atoms, 54 k-points): 10 s (bands at 15 k-points) and 17 s (bands at 44 k-points) on 16 vCPUs (AMD EPYC).", "r²SCAN+SOC single point with band energies (18 atoms, 24 k-points, with a search for the band edges over many further k-points): 30 s on 16 vCPUs (AMD EPYC).", "Together these used 17 vCPU-minutes."]}}